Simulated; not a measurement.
{"formula": "Ag2HfTe3", "space_group": "P2_1/m", "property": "one free layer's structure and bands, and the energy to peel it off the crystal", "method": {"name": "r²SCAN+rVV10, with HSE06 for the gap that is marked so", "program": "dft", "known_error": "In our tests its exfoliation energies lay within the wide scatter of measurements for three crystals and 35% under the one measurement for a fourth, the gaps of 11 monolayers were on average a fifth narrower than tunnelling spectra give on a substrate (which itself narrows them), and the ionisation energies of three dichalcogenides were within 0.15 eV of the usual values on a substrate, so that with the narrow gaps their affinities came out 0.4 to 0.6 eV too large, while wide-gap BN's ionisation energy was 1.5 eV too small. Those tests were all without HSE06."}, "notes": ["The layer's other figures leave out spin–orbit coupling.", "The shortest contact between the crystal's layers is Te–Te.", "The layer was relaxed with about 14 Å of vacuum between its images, keeping its symmetry, and wasn't tested for distortions or unstable vibrations. Its cell is converged to about 0.3% by its stress, with any steps made between relaxations in fixed cells.", "The space group and the ground state are the bulk crystal's, as are the sizes of the errors in the later notes, though their warnings about the method hold for the layer too.", "The remaining notes are on the crystal's structure and ground state.", "r²SCAN+rVV10 puts Cu's and Ag's filled d levels too high, so such a compound's gap is typically 0.6 to 1.1 eV too narrow, and can close."], "caution": "Some of these results are doubtful; see the notes after them.", "values": {"exfoliation_energy_meV_per_Å2": 18.5, "exfoliation_energy_meV_per_atom": 77, "layer_band_gap_eV": 0.41, "layer_gap_is_direct": true, "layer_valence_top_at": "Γ", "layer_conduction_bottom_at": "Γ", "layer_band_gap_hse06_eV": 0.75, "layer_band_gap_with_spin_orbit_eV": 0.42, "layer_ionisation_energy_eV": 4.72, "layer_electron_affinity_eV": 4.3, "layer_magnetic_order": "none", "layer_thickness_between_outermost_nuclei_Å": 3.86, "layer_strain_when_freed_percent": 0.0, "layer_spacing_in_the_crystal_Å": 6.83, "shortest_contact_between_layers_Å": 3.87}, "structure": {"free_layer": {"layer_group_in_its_standard_setting": "p2_1/m11", "cell": {"a": 4.068, "b": 12.277, "gamma": 90.0}, "columns": ["element", "x", "y", "height_Å"], "atoms": [["Ag", 0.75, 0.9691, -0.904], ["Ag", 0.75, 0.582, -0.066], ["Ag", 0.25, 0.418, 0.066], ["Ag", 0.25, 0.0309, 0.904], ["Hf", 0.75, 0.2194, -0.257], ["Hf", 0.25, 0.7806, 0.257], ["Te", 0.25, 0.1088, -1.93], ["Te", 0.75, 0.3979, -1.862], ["Te", 0.75, 0.7561, -1.819], ["Te", 0.25, 0.2439, 1.819], ["Te", 0.25, 0.6021, 1.862], ["Te", 0.75, 0.8912, 1.93]], "relaxed_in": "r²SCAN+rVV10"}, "bulk_crystal": {"cell": {"a": 7.805, "b": 4.068, "c": 10.898, "beta": 99.81}, "sites": [["Ag", "2e", 0.0631, 0.25, 0.4263], ["Ag", "2e", 0.5958, 0.25, 0.0776], ["Hf", "2e", 0.2349, 0.25, 0.7121], ["Te", "2e", 0.5786, 0.25, 0.8136], ["Te", "2e", 0.7003, 0.25, 0.4719], ["Te", "2e", 0.9502, 0.25, 0.169]], "relaxed_in": "r²SCAN+rVV10", "starting_structure": "a calculated one from the Alexandria database"}}, "ground_state": {"method": "r²SCAN+rVV10", "program": "dft", "energy_above_hull_meV_per_atom": 60, "magnetic_order": "none"}, "notes_on_the_results": {"notes": ["Where the edges lie is less sure than the gap, since other valleys may come close.", "In HSE06, by the DFT code, at the same positions and without spin–orbit coupling, the layer's gap is 0.75 eV, direct or nearly so. The crystal's gap in HSE06 is 0.71 eV.", "In the DFT code's r²SCAN+rVV10, the layer's gap is 0.42 eV with spin–orbit coupling and 0.41 eV without. The gaps alone don't show whether it has inverted the bands.", "The remaining notes are on the crystal's structure and ground state.", "Another structure of this formula, one built by analogy with a form of Cu₂HfTe₃, in space group C2/m, lies 37 meV per atom below the crystal."]}, "run_times": {"this_property": ["r²SCAN+rVV10 single point, 9 runs (12 atoms, 144 k-points): 10 to 37 s each on 16 vCPUs, summing to 2.8 min.", "r²SCAN+rVV10 single point, 3 runs (12 atoms): from 26 s (12 k-points) to 32 s (24 k-points, cell with vacuum) on 4 vCPUs (Intel Xeon), summing to 86 s.", "r²SCAN+rVV10 relaxation in a fixed cell, 3 runs (12 atoms, 24 k-points, cell with vacuum, 5 steps): 11 to 13 s each on 16 vCPUs (AMD EPYC), summing to 35 s.", "r²SCAN+rVV10 single point with band energies, 4 runs (12 atoms, 24 k-points, cell with vacuum): from 11 s (bands at 12 k-points) to 23 s (bands at 75 k-points) on 16 vCPUs, summing to 72 s.", "HSE06 single point with band energies (12 atoms, 10 k-points, bands at 2 k-points, cell with vacuum): 54 s on 32 vCPUs (Intel Xeon).", "HSE06 single point with band energies (12 atoms, 48 k-points, bands at 4 k-points): 74 s on 16 vCPUs (Intel Xeon).", "HSE06 single point (12 atoms, 10 k-points, cell with vacuum): 37 s on 32 vCPUs (Intel Xeon).", "HSE06 single point (12 atoms, 48 k-points): 36 s on 16 vCPUs (AMD EPYC).", "r²SCAN+rVV10+SOC single point with band energies, 2 runs (12 atoms, 12 k-points): 61 s (bands at 13 k-points) and 70 s (with a search for the band edges over many further k-points) on 16 vCPUs (Intel Xeon).", "Together these used 3.2 vCPU-hours."]}}